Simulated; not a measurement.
{"formula": "Na2Ti6O13", "space_group": "C2/m", "property": "the gap and the moments in a hybrid functional", "method": {"name": "a hybrid functional, starting from the crystal as relaxed in r²SCAN", "program": "dft", "settings": {"hybrid": "r2SCAN0"}, "run_in": "r²SCAN0", "as_run": ["The DFT code calculated the crystal as relaxed in r²SCAN, with no atom moved, in r²SCAN0, which has 25% exact exchange at every range, with the rest of exchange and correlation from r²SCAN."], "in_general": "Bands and any moments are made self-consistent in the hybrid from the ground state's magnetic order, with atoms held and without spin–orbit coupling. The less a crystal screens, the more exact exchange it needs. In our tests against 125 nonmagnetic solids' measured gaps, HSE06 was mostly nearer where PBE0 gave under 5 eV, which averaged 0.5 too wide. PBE0 was nearer above. Beyond 6.5 eV both fell short. The DFT code gives the levels and the moments, and our own scripts find the band edges among them."}, "notes": ["The DFT code calculated the crystal as relaxed in r²SCAN, with no atom moved, in r²SCAN0, which has 25% exact exchange at every range, with the rest of exchange and correlation from r²SCAN."], "structure": {"cell": {"a": 15.103, "b": 3.727, "c": 9.204, "beta": 98.97}, "sites": [["Na", "4i", 0.4618, 0, 0.2667], ["Ti", "4i", 0.1148, 0, 0.0956], ["Ti", "4i", 0.1655, 0, 0.4356], ["Ti", "4i", 0.227, 0, 0.7696], ["O", "2a", 0, 0, 0], ["O", "4i", 0.0699, 0, 0.2917], ["O", "4i", 0.1262, 0, 0.6141], ["O", "4i", 0.1625, 0, 0.9127], ["O", "4i", 0.2407, 0, 0.2464], ["O", "4i", 0.2974, 0, 0.571], ["O", "4i", 0.3557, 0, 0.8819]], "relaxed_in": "r²SCAN", "starting_structure": "a measured one from the Crystallography Open Database"}, "values": {"band_gap_by_r²SCAN0_in_eV": 5.71}, "notes_on_the_results": {"notes": ["Band gap (r²SCAN0): 5.71 eV, direct, at a point near k = (1, 0.33, 0). The valence bands are as high at a point near k = (0.38, 0.42, −0.2), to within 0.01 eV. r²SCAN's own gap is 3.46 eV, and direct. Here k is in the reciprocal axes of the conventional cell."]}, "run_times": {"this_calculation": ["r²SCAN0 single point with band energies (21 atoms, 25 k-points, bands at 11 k-points): 25 s on 16 vCPUs (AMD EPYC)."]}}